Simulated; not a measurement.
{"formula": "C12H26N6O8", "space_group": "P-1", "property": "refractive index and optical absorption", "method": {"name": "r²SCAN+rVV10 by independent particles, moved to HSE06's gap, without excitons, local fields, phonons or spin–orbit coupling", "program": "dft", "known_error": "In our tests on 54 crystals with direct gaps over 1.2 eV, it missed the refractive index measured below the gap by 3% on average, while Abbe numbers were about a quarter too high, and absorption near the edge was often only half the measured."}, "notes": ["Local fields would lower the index and the absorption most for light polarised perpendicular to its chains.", "The onsets share the error of HSE06's gap. In our tests on 19 crystals other than halides to which it gave over 6 eV, HSE06 missed the measured gap, mostly an edge of absorption, by 0.65 eV on average, and was usually too narrow.", "Coordinates of k are in the reciprocal axes of the conventional cell.", "The remaining notes are on the crystal's structure and ground state.", "The gap in r²SCAN+rVV10 is typically 20 to 30% too narrow, by our tests."], "structure": {"cell": {"a": 5.148, "b": 8.395, "c": 10.341, "alpha": 69.65, "beta": 76.22, "gamma": 88.8}, "sites": [["C", "2i", 0.0251, 0.717, 0.1559], ["C", "2i", 0.0442, 0.5316, 0.2416], ["C", "2i", 0.1359, 0.2475, 0.9538], ["C", "2i", 0.2336, 0.5258, 0.3346], ["C", "2i", 0.2588, 0.3554, 0.4427], ["C", "2i", 0.3924, 0.8822, 0.7424], ["H", "1a", 0, 0, 0], ["H", "1h", 0.5, 0.5, 0.5], ["H", "2i", 0.0621, 0.2145, 0.7726], ["H", "2i", 0.1196, 0.4611, 0.1706], ["H", "2i", 0.1532, 0.5267, 0.6922], ["H", "2i", 0.119, 0.814, 0.6506], ["H", "2i", 0.1754, 0.6133, 0.3926], ["H", "2i", 0.2264, 0.7782, 0.1007], ["H", "2i", 0.2186, 0.0278, 0.5847], ["H", "2i", 0.2883, 0.6257, 0.8496], ["H", "2i", 0.3339, 0.0073, 0.1958], ["H", "2i", 0.4348, 0.5743, 0.2675], ["H", "2i", 0.4535, 0.8722, 0.3395], ["H", "2i", 0.4677, 0.2914, 0.0977], ["O", "2i", 0.1314, 0.2249, 0.4568], ["O", "2i", 0.136, 0.0894, 0.0321], ["O", "2i", 0.2624, 0.3631, 0.9663], ["O", "2i", 0.4208, 0.3558, 0.5215], ["N", "2i", 0.2362, 0.9082, 0.6528], ["N", "2i", 0.4035, 0.7286, 0.8373], ["N", "2i", 0.4585, 0.9868, 0.2618]], "relaxed_in": "r²SCAN+rVV10", "starting_structure": "a measured one from the Crystallography Open Database"}, "values": {"refractive_index_at_long_wavelengths": 1.62, "electronic_permittivity": 2.61, "refractive_index_at_589_nm": 1.63, "refractive_index_at_589_nm_by_polarisation": {"at 52° from a": 1.49, "at 48° from c": 1.66, "at 34° from b": 1.74}, "birefringence_at_long_wavelengths": 0.236, "birefringence_at_589_nm": 0.247, "abbe_number": 58, "onset_of_direct_absorption_at_1_per_μm_eV": 6.67, "onset_above_band_gap_eV": 0.09, "onset_of_direct_absorption_at_10_per_μm_eV": 7.01, "direct_absorption_at_589_nm_per_μm": 0, "efficiency_of_an_ideal_solar_cell_0.5_μm_thick_by_direct_absorption_percent": 0.0}, "ground_state": {"method": "r²SCAN+rVV10", "program": "dft", "energy_above_hull_meV_per_atom": 77, "magnetic_order": "none"}, "notes_on_the_results": {"notes": ["Every transition is moved up by 1.20 eV, which makes the least direct gap 6.63 eV, as in HSE06. The band gap in HSE06 is 6.58 eV, and without phonons nothing is absorbed between the two.", "The transition across r²SCAN+rVV10's least direct gap, at a point near k = (0.29, −0.21, 0.53), is weak: its Kane energy 2|p|²/m is 0.13 eV, as a mean over polarisations. The first transition at that point whose mean Kane energy is 1 eV or more lies 1.31 eV higher.", "Some polarisation reaches 1 per μm at 6.64 eV, and at 6.85 eV all of them do, a spread of 0.21 eV. The first polarisation lies at 49° from c and the last at 50° from b, 88° apart.", "Up to 14 eV, the mean ε₂, smoothed, has peaks of 3.7 at 7.9 eV and 1.6 at 9.8 eV.", "The remaining notes are on the crystal's structure and ground state.", "Its volume ends 5% smaller than in the measured structure from which it began. The calculation leaves out thermal and zero-point expansion."]}, "run_times": {"this_property": ["HSE06 single point with band energies (52 atoms, 16 k-points, bands at 7 k-points): 71 s on 16 vCPUs (AMD EPYC).", "r²SCAN+rVV10 single point with independent-particle optics, 2 runs (52 atoms, 54 k-points): 24 s (1 k-point for the optics, 78 empty bands) and 4.7 min (110 empty bands) on 16 vCPUs (AMD EPYC).", "Together these used 1.7 vCPU-hours."]}}